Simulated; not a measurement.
{"formula": "MgScTiS4", "space_group": "Imma", "property": "plasma frequency and Fermi velocity", "method": {"name": "r²SCAN", "program": "The DFT code and BoltzTraP2 26.3.1", "known_error": "In our tests on 28 metals, its plasma frequencies missed the measured ones by 13% in the median and were mostly too high, most of all in the magnets Fe and FeSn, at 1.7 and 2.6 times the measured."}, "notes": ["BoltzTraP2 interpolated the bands from 298 irreducible k-points. The sums over the Fermi surface are at 300 K, without spin–orbit coupling. The plasma frequency is Drude's, unscreened. All electrons are taken to have one mean free path λ, which isn't calculated. Correlations that make electrons heavier are left out.", "These are the figures of the magnetic order that is given, and can change much with that order.", "The remaining notes are on the crystal's structure and ground state.", "Without a U, r²SCAN can turn an insulating sulfide or selenide with moments into a metal, as r²SCAN did GaV₄S₈ in our tests, though most such metals had no gap in HSE06 either.", "r²SCAN can give a metal moments that are too large, or that the real one lacks, and can choose the wrong order."], "caution": "Some of these results are doubtful; see the notes after them.", "values": {"plasma_frequency_eV": 0.78, "rms_fermi_velocity_1e5_m_per_s": 1.41, "resistivity_times_mean_free_path_1e-16_ohm_m2": 146, "lowest_plasma_frequency_eV": 0.64, "highest_plasma_frequency_eV": 0.88, "resistivity_times_mean_free_path_along_best_axis_1e-16_ohm_m2": 111, "resistivity_times_mean_free_path_along_worst_axis_1e-16_ohm_m2": 206, "spin_polarisation_of_current_percent": 100}, "structure": {"cell": {"a": 7.374, "b": 7.488, "c": 10.54}, "sites": [["Mg", "4e", 0, 0.25, 0.6259], ["Sc", "4a", 0, 0, 0], ["Ti", "4c", 0.25, 0.25, 0.25], ["S", "8h", 0, 0.0209, 0.2451], ["S", "8i", 0.2382, 0.25, 0.0127]], "relaxed_in": "r²SCAN", "starting_structure": "a calculated one from the Materials Project"}, "ground_state": {"method": "r²SCAN", "program": "dft", "energy_above_hull_meV_per_atom": 44, "magnetic_order": "ferromagnetic", "kind_of_order_is_decided_in_this_method": false}, "notes_on_the_results": {"notes": ["The plasma frequency is 0.88 eV along a, 0.79 along c and 0.64 along b, with a root mean square of 0.78.", "The resistivity times λ is 111 × 10⁻¹⁶ Ω m² along a, 150 along c and 206 along b, with a harmonic mean of 146.", "The mean plasma frequency is 0.78 eV for the majority spin and 0.00 eV for the minority spin, which add in squares. In these sums the two spins have 0.24 and 0.00 states per eV and atom. With one relaxation time, the current's spin polarisation is 100%, in favour of the majority spin.", "In this method it has few carriers, whose number rests on a slight overlap of the bands, so these figures are only rough.", "The remaining notes are on the crystal's structure and ground state.", "The magnetic order is undecided, since the lowest states are too close to rank with confidence."]}, "run_times": {"this_property": ["r²SCAN single point with band energies, 5 runs (14 atoms, 384 k-points, spin-polarised): from 24 s (bands at 58 k-points) to 80 s (bands at 320 k-points) on 16 vCPUs, summing to 4.3 min.", "BoltzTraP2, band interpolation and Boltzmann transport, 3 runs (14 atoms, 6 bands): from 4 s (58 irreducible k-points) to 4 s (298 irreducible k-points) on 4 vCPUs (AMD EPYC), summing to 12 s.", "Together these used 70 vCPU-minutes."]}}